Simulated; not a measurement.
{"formula": "BaZnTeO5", "space_group": "C2/c", "property": "dielectric response", "method": {"name": "r²SCAN perturbation theory, at 0 K", "program": "dft", "known_error": "In our tests against measurements, in r²SCAN, electronic permittivities of main-group and closed-shell compounds were typically 4% too high (65 crystals)."}, "notes": ["The indices and the reflectance, at normal incidence, hold well below the gap and above the vibrations, and the polarisability is by Clausius and Mossotti's relation. A single permittivity is a mean over directions, and the single index and the reflectance follow from the mean electronic permittivity. The principal indices are listed lowest first, and the birefringence is their spread.", "Tensors have x along a and y in the plane of a and b, and a Born tensor is that of the atom at its site's listed position, with a row for each direction of the field. An element's sites are numbered in the structure's order.", "The listed frequencies are harmonic, at Γ and transverse, with each degenerate set given once, and a negative one is imaginary. Stability away from Γ wasn't calculated.", "The values leave out spin–orbit coupling.", "The remaining notes are on the crystal's structure and ground state.", "The gap of an oxide of Zn, Cd, In or tetravalent Sn in r²SCAN is often half the real one."], "caution": "Some of these results are doubtful; see the notes after them.", "values": {"static_permittivity": null, "electronic_permittivity": 3.77, "ionic_permittivity": null, "refractive_index": 1.94, "principal_refractive_indices": [1.895, 1.955, 1.974], "birefringence": 0.079, "reflectance_below_the_gap": 0.103, "electronic_polarisability_Å3_per_formula_unit": 13.2, "static_permittivity_tensor": null, "electronic_permittivity_tensor": [[3.7, 0, 0.15], [0, 3.82, 0], [0.15, 0, 3.79]], "born_charges_e": [{"site": "Ba", "mean": 2.71, "tensor": [[2.75, 0, 0.41], [0, 2.94, 0], [0.42, 0, 2.46]]}, {"site": "Zn", "mean": 2.28, "tensor": [[2.14, 0, 0.34], [0, 2.56, 0], [0.01, 0, 2.14]]}, {"site": "Te", "mean": 5.31, "tensor": [[5.13, -0.06, -0.51], [0.19, 4.77, -0.02], [0.05, 0.58, 6.03]]}, {"site": "O1", "mean": -2.22, "tensor": [[-1.51, 0, 0.94], [0, -1.67, 0], [0.89, 0, -3.47]]}, {"site": "O2", "mean": -2.03, "tensor": [[-1.78, 0.06, 0], [-0.03, -2.41, -0.32], [-0.06, -0.35, -1.89]]}, {"site": "O3", "mean": -2.02, "tensor": [[-2.47, -0.36, -0.59], [-0.43, -1.89, -0.16], [-0.62, -0.19, -1.69]]}], "infrared_active_frequencies_cm-1": [53, 115, 136, 155, 169, 195, 208, 215, 240, 278, 281, 334, 335, 368, 375, 415, 421, 457, 466, 598, 619, 631, 698, 704], "permittivity_that_each_adds": null, "other_optical_frequencies_cm-1": [-33, 60, 114, 127, 160, 174, 204, 237, 243, 302, 334, 362, 382, 440, 460, 504, 557, 575, 601, 706, 778], "highest_polar_longitudinal_frequency_cm-1": 771}, "structure": {"cell": {"a": 6.968, "b": 9.608, "c": 7.46, "beta": 112.56}, "sites": [["Ba", "4e", 0, 0.337, 0.25], ["Zn", "4e", 0, 0.6939, 0.25], ["Te", "4a", 0, 0, 0], ["O", "4e", 0, 0.0599, 0.25], ["O", "8f", 0.0904, 0.1853, 0.587], ["O", "8f", 0.2153, 0.4384, 0.9203]], "relaxed_in": "r²SCAN", "starting_structure": "a calculated one from the Alexandria database"}, "ground_state": {"method": "r²SCAN", "program": "dft", "energy_above_hull_meV_per_atom": 26, "magnetic_order": "none"}, "notes_on_the_results": {"notes": ["The static permittivity is too unsure to count as a result. A vibration at Γ is imaginary, at 33i cm⁻¹, so in r²SCAN the crystal would distort, unless zero-point motion or heat holds it. The ions' response holds only at a minimum. Moving the atoms along the vibration at 33i cm⁻¹ would lower the space group to P-1. As calculated, the static permittivity would be 9.09 along b, and from 11.6 to 16.9 in the plane of a and c, with a mean of 12.5.", "The lowest optical vibration's kinetic energy is 51% O, 27% Ba and 22% Zn, and the highest one's 99% O.", "By site, the lowest vibration's kinetic energy is 27% Ba, 26% O1, 22% Zn and 21% O3.", "The structure's symmetry forbids piezoelectricity."]}, "run_times": {"this_property": ["r²SCAN DFPT Γ-point phonons, permittivity and Born charges with their ground state (16 atoms, 84 k-points, further k-points of its own for the field's response): 45 s on 16 vCPUs (AMD EPYC)."]}}